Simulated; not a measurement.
{"material": "amorphous SiO₂/largely crystalline HfO₂ with an oxide layer of 75% Th and 25% Ba", "family": "dipole layers between amorphous silica and largely crystalline hafnia", "design": {"dopant": "Th", "codopant": "Ba", "share": 25}, "added_cations_1e14_per_cm2": {"Ba": 1.81, "Th": 5.44}, "method": "Learned potentials made this structure. NEP89 quenched the two films, and PET-MAD relaxed them, and then, with every mass set to 25 u, melted the middle of the stack at 5000 K, held it at 3200 K for 4.5 ps, cooled it to 1400 K in 9 ps and then to 100 K, and relaxed it. r²SCAN at 500 eV (PAW, Γ point, dipole correction) then relaxed it for up to 12 steps, towards 0.12 eV/Å. Atoms tagged 0 stayed where the potentials put them, and those tagged 2 moved as one body. The undoped stacks' and crystalline oxides' values were calculated beforehand in the DFT code, with the same PAW files. A threshold shift is the vacuum step of a blank, which is the same stack with a layer of HfO₂, less this stack's.", "check_against_measurements": "This method missed its check: for six elements, differences between mean shifts were 0.32 V off, where 0.25 was allowed and predicting no change gives 0.44. That supports a large change's direction, and not its size. The other quantities are unchecked. No measured shift was compared for Ba. No measured shift was compared for Th.", "limits": "There is no silicon channel, gate metal or fixed charge, and the layer was put at the interface by hand. The potentials have no explicit long-range electrostatics. PET-MAD's energies favour large dipoles more than r²SCAN's do, so it probably exaggerates differences between layers. The slab's free faces can set its gap. The melt's height is fixed by an assumed volume for each oxide, which the added thickness mostly repeats.", "note": "This is one small glass. Its step scatters from glass to glass by 0.6 to 1.2 V, depending on the layer, so only the mean of many is a prediction. A state's shares are as the DFT code divides it among the atoms, and another division would give other shares.", "zero_of_the_shifts": "The blank only adds HfO₂ to HfO₂, which should shift nothing, yet its vacuum step lies 0.26 ± 0.05 V from that of the stack with no layer, for an unknown cause. So the zero of these shifts is unsure by about that much, and those from the blank were mostly more negative than the measured ones.", "threshold_shift_of_all_cells_V": {"mean": -0.793, "standard_error": 0.072, "cells": 128, "mean_from_the_stack_with_no_layer": -0.529}, "r2SCAN": {"vacuum_step_hafnia_less_silica_eV": 0.129, "slab_gap_eV": 3.908, "highest_filled_state_shares": {"Si": 0.0, "O": 0.95, "Hf": 0.05, "Th": 0.0, "Ba": 0.0}, "lowest_empty_state_shares": {"Si": 0.28, "O": 0.63, "Hf": 0.0, "Th": 0.06, "Ba": 0.03}, "threshold_shift_V": -1.502, "largest_force_left_eV_per_angstrom": 0.216, "dopants": {"Ba": {"effective_coordination_number": 5.89, "oxygen_bond_angstrom": 2.791, "share_of_its_oxygens_on_Si": 0.5, "share_of_its_oxygens_on_Hf": 0.29}, "Th": {"effective_coordination_number": 5.66, "oxygen_bond_angstrom": 2.343, "share_of_its_oxygens_on_Si": 0.62, "share_of_its_oxygens_on_Hf": 0.41}}, "Si_O_Si_bridges": 39, "oxygens_on_one_Si": 18, "O_O_bonds": 0}, "structure_from_the_learned_potentials": {"cell_angstrom": [10.5, 10.5, 29.0], "elements": "Si Si Si O Si O Si O O O O Si Si Si Si O O Si O Si Si O O Si O Si O O Si O O Si O Si O Si Si O Si Si Si O O O O O O O O Si O O O O Si O O O O O O O O O O O O O O O O O O Hf Hf O O O O O O O O O Hf O O O O O O O O Hf O O O Hf O Hf O O Hf O Hf Hf Hf O O O Hf O O Hf Hf O O Hf O O Hf Hf O O O Hf Hf O O Hf Hf O Hf O O O O Hf Hf O O Hf O O Th O O O O O O O Ba Th Th Th Th O O Ba Th O O O O O", "tags": "1011110001110111010111011010011010000100011100000101010010010000010101112111121121112221222121112212112211222222221122221121211112112121121212211111111111111111111111", "positions_angstrom": [[2.95, 7.196, 10.915], [4.583, 10.281, 5.93], [5.629, 6.022, 10.83], [0.729, 0.05, 10.65], [9.832, 8.197, 15.352], [7.347, 3.591, 9.848], [7.96, 3.932, 8.316], [3.571, 0.845, 5.172], [2.392, 4.998, 7.434], [2.994, 4.723, 13.807], [5.939, 6.849, 9.488], [7.963, 9.65, 13.238], [2.43, 1.911, 5.689], [4.789, 10.124, 15.899], [5.733, 3.128, 9.953], [3.023, 0.809, 9.724], [4.439, 0.126, 7.533], [10.382, 2.541, 14.972], [9.932, 1.533, 7.188], [8.576, 5.677, 11.705], [9.687, 10.088, 10.578], [4.465, 6.898, 11.638], [4.771, 2.489, 8.711], [2.318, 10.282, 10.791], [5.682, 2.211, 11.275], [3.667, 1.329, 8.335], [3.144, 6.397, 9.516], [2.744, 3.464, 5.261], [8.448, 7.494, 6.487], [9.55, 6.455, 12.682], [7.512, 0.539, 13.966], [3.612, 7.319, 6.217], [1.831, 6.644, 11.86], [7.721, 10.218, 5.748], [0.664, 5.128, 5.568], [2.115, 6.365, 8.266], [6.062, 6.389, 7.956], [0.383, 1.407, 13.927], [2.249, 4.91, 5.809], [8.604, 1.15, 8.042], [9.87, 1.815, 5.585], [5.018, 4.546, 10.466], [9.731, 8.547, 10.125], [8.861, 6.084, 10.076], [9.361, 3.34, 5.247], [0.924, 1.578, 5.12], [7.606, 2.42, 7.857], [9.434, 7.773, 7.765], [8.337, 8.736, 5.446], [9.768, 7.192, 9.258], [4.711, 6.505, 7.095], [8.72, 2.728, 14.919], [7.852, 10.403, 7.361], [8.963, 10.133, 12.026], [9.651, 4.77, 5.991], [9.295, 4.494, 7.563], [0.689, 6.472, 9.001], [6.132, 10.405, 5.403], [3.072, 6.178, 5.161], [6.887, 5.987, 11.855], [4.128, 8.732, 5.631], [7.008, 7.414, 7.181], [8.808, 6.131, 5.656], [6.715, 4.896, 7.945], [2.352, 7.602, 7.227], [10.484, 1.768, 16.435], [8.712, 0.802, 5.005], [2.792, 8.764, 10.523], [2.51, 1.845, 7.316], [8.958, 0.661, 9.558], [6.759, 8.752, 12.699], [0.555, 3.979, 14.867], [8.558, 1.854, 23.921], [0.854, 5.424, 17.896], [8.295, 0.152, 19.888], [1.54, 0.165, 18.345], [4.585, 3.381, 18.022], [8.528, 3.604, 21.967], [9.747, 1.922, 20.259], [9.924, 9.133, 16.668], [0.874, 8.84, 23.995], [6.989, 10.466, 18.274], [7.179, 1.928, 19.99], [4.295, 5.351, 20.349], [4.683, 5.342, 22.451], [8.562, 8.846, 23.931], [8.525, 0.093, 21.975], [9.52, 0.379, 18.36], [5.802, 3.595, 22.155], [3.312, 1.846, 23.933], [8.531, 7.104, 21.966], [4.702, 9.897, 14.284], [0.558, 7.098, 22.166], [3.286, 3.661, 19.668], [9.922, 6.948, 18.428], [4.891, 6.151, 15.705], [3.314, 8.837, 23.921], [7.272, 7.095, 23.548], [1.929, 3.522, 17.856], [9.938, 5.35, 22.453], [7.447, 2.541, 17.511], [9.634, 5.255, 20.462], [7.267, 3.6, 23.547], [3.279, 7.076, 21.973], [8.534, 6.876, 19.848], [2.943, 0.168, 19.882], [9.938, 8.845, 22.464], [3.273, 0.099, 21.977], [3.274, 3.586, 21.968], [3.312, 5.333, 23.927], [9.939, 1.848, 22.46], [0.872, 1.848, 23.99], [0.869, 5.348, 23.985], [7.27, 0.097, 23.555], [5.61, 8.868, 18.662], [9.69, 8.944, 20.239], [0.55, 3.598, 22.169], [2.023, 0.093, 23.565], [6.123, 8.843, 23.979], [0.552, 0.095, 22.181], [8.475, 3.649, 19.789], [3.107, 7.096, 19.874], [6.117, 5.346, 23.977], [3.237, 9.651, 16.332], [8.559, 5.354, 23.918], [3.383, 7.406, 16.509], [5.723, 1.759, 18.492], [1.844, 7.518, 17.934], [4.477, 1.938, 20.258], [2.022, 7.089, 23.558], [0.413, 8.946, 18.569], [1.926, 8.843, 20.077], [4.682, 1.847, 22.457], [7.224, 8.462, 19.72], [6.12, 1.852, 23.98], [9.885, 3.873, 18.265], [4.419, 7.24, 18.287], [4.69, 8.841, 22.455], [0.532, 2.004, 18.501], [5.798, 0.096, 22.171], [1.904, 5.423, 19.564], [2.022, 3.594, 23.556], [5.804, 7.092, 22.157], [7.472, 5.318, 19.104], [3.69, 3.857, 15.703], [8.533, 8.824, 14.549], [2.729, 0.232, 12.268], [5.576, 8.752, 16.438], [2.175, 5.723, 16.28], [3.145, 7.701, 14.443], [1.975, 2.022, 19.972], [5.571, 0.974, 16.341], [3.199, 2.851, 12.208], [5.264, 7.668, 13.904], [8.219, 0.771, 16.387], [2.064, 10.423, 14.42], [1.07, 6.06, 13.923], [9.808, 6.601, 15.629], [0.637, 8.483, 14.419], [7.645, 4.884, 16.432], [7.231, 2.653, 13.045], [4.469, 8.794, 20.355], [8.639, 4.112, 12.126], [3.059, 1.898, 14.796], [5.816, 3.56, 14.333], [4.455, 0.067, 18.538]]}, "structure_after_r2SCAN": {"cell_angstrom": [10.5, 10.5, 29.0], "elements": "Si Si Si O Si O Si O O O O Si Si Si Si O O Si O Si Si O O Si O Si O O Si O O Si O Si O Si Si O Si Si Si O O O O O O O O Si O O O O Si O O O O O O O O O O O O O O O O O O Hf Hf O O O O O O O O O Hf O O O O O O O O Hf O O O Hf O Hf O O Hf O Hf Hf Hf O O O Hf O O Hf Hf O O Hf O O Hf Hf O O O Hf Hf O O Hf Hf O Hf O O O O Hf Hf O O Hf O O Th O O O O O O O Ba Th Th Th Th O O Ba Th O O O O O", "tags": "1011110001110111010111011010011010000100011100000101010010010000010101112111121121112221222121112212112211222222221122221121211112112121121212211111111111111111111111", "positions_angstrom": [[3.011, 7.314, 10.848], [4.583, 10.281, 5.93], [5.65, 6.078, 10.806], [0.839, 0.09, 10.428], [10.111, 8.812, 15.163], [7.317, 3.586, 9.852], [7.96, 3.932, 8.316], [3.571, 0.845, 5.172], [2.392, 4.998, 7.434], [3.012, 5.102, 13.66], [5.98, 6.904, 9.47], [8.153, 10.004, 13.169], [2.43, 1.911, 5.689], [5.091, 10.773, 15.624], [5.677, 3.163, 9.959], [3.111, 0.875, 9.762], [4.439, 0.126, 7.533], [10.432, 3.181, 14.711], [9.932, 1.533, 7.188], [8.617, 5.831, 11.697], [9.801, 10.166, 10.532], [4.49, 6.973, 11.577], [4.771, 2.489, 8.711], [2.378, 10.421, 10.866], [5.562, 2.343, 11.328], [3.667, 1.329, 8.335], [3.196, 6.529, 9.446], [2.744, 3.464, 5.261], [8.448, 7.494, 6.487], [9.494, 6.689, 12.698], [7.704, 0.944, 13.781], [3.612, 7.319, 6.217], [1.801, 6.729, 11.643], [7.721, 10.218, 5.748], [0.664, 5.128, 5.568], [2.115, 6.365, 8.266], [6.062, 6.389, 7.956], [0.58, 2.236, 13.566], [2.249, 4.91, 5.809], [8.604, 1.15, 8.042], [9.87, 1.815, 5.585], [5.01, 4.637, 10.393], [9.774, 8.61, 10.116], [8.875, 6.172, 10.066], [9.361, 3.34, 5.247], [0.924, 1.578, 5.12], [7.606, 2.42, 7.857], [9.434, 7.773, 7.765], [8.337, 8.736, 5.446], [9.797, 7.253, 9.262], [4.711, 6.505, 7.095], [8.766, 3.186, 14.709], [7.852, 10.403, 7.361], [9.262, 10.354, 12.031], [9.651, 4.77, 5.991], [9.295, 4.494, 7.563], [0.69, 6.468, 8.986], [6.132, 10.405, 5.403], [3.072, 6.178, 5.161], [6.907, 6.052, 11.827], [4.128, 8.732, 5.631], [7.008, 7.414, 7.181], [8.808, 6.131, 5.656], [6.715, 4.896, 7.945], [2.352, 7.602, 7.227], [10.71, 2.332, 16.1], [8.712, 0.802, 5.005], [2.977, 8.921, 10.678], [2.51, 1.845, 7.316], [8.98, 0.694, 9.546], [7.033, 9.069, 12.529], [0.398, 4.7, 14.779], [8.719, 2.641, 23.672], [0.976, 6.173, 17.605], [8.53, 0.974, 19.673], [1.77, 0.924, 18.045], [4.753, 4.136, 17.806], [8.689, 4.392, 21.718], [9.916, 2.658, 19.956], [10.543, 9.941, 16.246], [1.035, 9.627, 23.746], [7.15, 11.287, 18.17], [7.348, 2.757, 19.822], [4.45, 6.124, 20.092], [4.844, 6.129, 22.202], [8.723, 9.634, 23.682], [8.686, 0.88, 21.726], [9.715, 1.007, 18.074], [5.964, 4.383, 21.906], [3.474, 2.634, 23.684], [8.692, 7.891, 21.717], [5.023, 10.426, 14.04], [0.719, 7.886, 21.917], [3.418, 4.431, 19.428], [10.096, 7.793, 18.216], [5.118, 6.912, 15.444], [3.475, 9.624, 23.672], [7.433, 7.882, 23.298], [2.096, 4.208, 17.608], [10.099, 6.138, 22.204], [7.649, 3.258, 17.314], [9.813, 6.016, 20.198], [7.428, 4.387, 23.298], [3.44, 7.863, 21.724], [8.69, 7.628, 19.598], [3.136, 0.93, 19.629], [10.099, 9.632, 22.215], [3.434, 0.886, 21.728], [3.435, 4.374, 21.718], [3.473, 6.12, 23.678], [10.1, 2.635, 22.21], [1.032, 2.635, 23.741], [1.03, 6.135, 23.736], [7.431, 0.884, 23.306], [5.785, 9.647, 18.42], [9.852, 9.748, 20.023], [0.712, 4.385, 21.92], [2.184, 0.881, 23.316], [6.284, 9.63, 23.73], [0.713, 0.882, 21.932], [8.653, 4.425, 19.513], [3.284, 7.838, 19.615], [6.278, 6.134, 23.728], [3.574, 10.229, 16.11], [8.72, 6.142, 23.669], [3.542, 8.001, 16.279], [5.909, 2.548, 18.346], [2.015, 8.218, 17.675], [4.636, 2.723, 20.039], [2.183, 7.877, 23.309], [0.615, 9.697, 18.362], [2.082, 9.606, 19.809], [4.843, 2.634, 22.208], [7.374, 9.153, 19.434], [6.281, 2.64, 23.731], [10.064, 4.604, 17.968], [4.601, 8.014, 18.042], [4.851, 9.628, 22.206], [0.743, 2.736, 18.212], [5.958, 0.884, 21.922], [2.069, 6.167, 19.273], [2.183, 4.381, 23.307], [5.965, 7.879, 21.908], [7.675, 6.064, 18.803], [3.906, 4.36, 15.509], [8.649, 9.262, 14.569], [2.591, 0.503, 12.332], [6.054, 9.617, 16.31], [2.404, 6.308, 16.074], [3.168, 8.291, 14.26], [2.128, 2.765, 19.731], [5.759, 1.712, 16.03], [2.746, 3.188, 12.083], [5.292, 8.227, 13.598], [8.292, 1.395, 16.219], [1.962, 11.047, 14.57], [1.202, 6.588, 13.799], [10.192, 7.269, 15.655], [0.68, 9.014, 13.957], [7.849, 5.542, 16.085], [7.137, 3.034, 12.954], [4.606, 9.589, 20.105], [8.753, 4.262, 12.028], [3.173, 2.378, 14.678], [5.973, 4.209, 14.316], [4.639, 0.881, 18.298]]}, "run_times": ["melt and quench of 2 cells with the learned potential PET-MAD, 64 runs (166 atoms): 2,287 to 4,981 s each on 4 vCPUs (AMD EPYC, Intel Xeon).", "r²SCAN relaxation, 128 runs (166 atoms): 161 to 1,592 s each on 16 vCPUs (AMD EPYC, Intel Xeon).", "HSE06 single point, 4 runs (166 atoms): 442 to 631 s each on 16 vCPUs (AMD EPYC)."]}